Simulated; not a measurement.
{"formula": "C5H5N5O", "space_group": "P2_1/c", "property": "effective masses", "method": {"name": "r²SCAN+rVV10 without spin–orbit coupling or phonons, as the bare bands' conductivity masses, averaged over each edge's carriers at 300 K", "program": "The DFT code and BoltzTraP2 26.3.1"}, "notes": ["A carrier's mass is the harmonic mean over directions.", "The distance to the next band is the least at one k-point, among the states within 0.1 eV of the edge.", "Coordinates of k are in the reciprocal axes of the conventional cell.", "The remaining notes are on the crystal's structure and ground state.", "In a crystal of molecules, the gap in r²SCAN+rVV10 was typically 35 to 45% narrower than by G₀W₀ in our tests."], "caution": "Some of these results are doubtful; see the notes after them.", "values": {"electron_mass_mₑ": 2.4, "electron_masses_by_direction_mₑ": {"at 32° from the normal to the bc plane": 1.2, "at 16° from [10−1]": 2.8, "along b": 34}, "electron_density_of_states_mass_mₑ": 4.7, "effective_density_of_conduction_states_at_300_K_per_cm3": 2.6e+20, "conduction_bottom_at": "zone-boundary point k = (0.5, 0, 0)", "distance_to_the_next_conduction_band_eV": 0.0, "hole_mass_mₑ": 4.1, "hole_masses_by_direction_mₑ": {"at 4° from a": 1.6, "at 4° from the normal to the ab plane": 15, "along b": 19}, "hole_density_of_states_mass_mₑ": 5.1, "effective_density_of_valence_states_at_300_K_per_cm3": 2.9e+20, "valence_top_at": "zone-boundary point k = (0.5, 0, 0)", "distance_to_the_next_valence_band_eV": 0.0}, "structure": {"cell": {"a": 4.979, "b": 8.899, "c": 14.065, "beta": 110.48}, "sites": [["C", "4e", 0.0257, 0.2408, 0.4368], ["C", "4e", 0.0773, 0.7219, 0.4098], ["C", "4e", 0.1233, 0.1681, 0.635], ["C", "4e", 0.2615, 0.6039, 0.6572], ["C", "4e", 0.2783, 0.0938, 0.5817], ["H", "4e", 0.1574, 0.1372, 0.7126], ["H", "4e", 0.1985, 0.6718, 0.2917], ["H", "4e", 0.3404, 0.0855, 0.4412], ["H", "4e", 0.3766, 0.5674, 0.4039], ["H", "4e", 0.3739, 0.5376, 0.7239], ["O", "4e", 0.4573, -0.009, 0.6183], ["N", "4e", 0.0622, 0.7082, 0.6575], ["N", "4e", 0.1187, 0.6893, 0.5096], ["N", "4e", 0.2247, 0.1371, 0.4818], ["N", "4e", 0.2318, 0.6466, 0.3655], ["N", "4e", 0.3064, 0.5872, 0.5707]], "relaxed_in": "r²SCAN+rVV10", "starting_structure": "a measured one from the Crystallography Open Database"}, "ground_state": {"method": "r²SCAN+rVV10", "program": "dft", "energy_above_hull_meV_per_atom": 152, "magnetic_order": "none"}, "notes_on_the_results": {"on_the_method": {"known_error": "We have no test on crystals of molecules or on bands as narrow as its holes', whose masses depend strongly on the functional, and whose real carriers often hop as small polarons."}}, "run_times": {"this_property": ["r²SCAN+rVV10 single point with band energies, 6 runs (64 atoms, 16 k-points): from 10 s (bands at 48 k-points) to 75 s (bands at 320 k-points) on 16 vCPUs, summing to 4.5 min.", "BoltzTraP2, band interpolation and Boltzmann transport (64 atoms, 8 bands, 561 irreducible k-points): 17 s on 4 vCPUs (AMD EPYC).", "Together these used 73 vCPU-minutes."]}}